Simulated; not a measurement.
{"formula": "BaTe2O6", "space_group": "Cmcm", "property": "doping limits", "method": {"name": "r²SCAN supercells of the charged native defects, at one k-point, corrected for their size, and set against HSE06's band edges", "program": "VASP 6.6.1, with our DFT code for the band edges and the permittivity, and pydefect 0.10.1 for the correction", "known_error": "Where two crystals' limits differed by 0.75 eV or more, the one with the lower value had reached the higher measured carrier density in 26 of 26 p-type pairs, mostly against three oxides, and 36 of 47 n-type ones, and in wide gaps the limits can be too hopeful by 0.7 eV or more."}, "notes": ["The limits are from vacancies of Ba, Te and O; interstitial Ba, Te and O; the antisites Ba on Te, Ba on O, Te on Ba, Te on O, O on Ba and O on Te. Net charges are in brackets, with any spin. The elements' usual charges are no guide here, so each is taken with its electrons paired at growing charges of both signs, up to one that is too great for it, and beyond 4 only as far as its ions' full charges lead. One that involves only Ba keeps its usual charge, though. Unpaired electrons are tried where one of those states has a level for them. A listed state needn't be the defect's stable one anywhere in the gap, and at a high charge may include carriers that the host traps beside it. A defect that rebuilds its bonds in a way that wasn't calculated may cost less, which would make a limit too hopeful. The supercell has 72 atoms, and its images lie 10.2 Å apart. There, at one mean-value k-point, away from Γ, VASP relaxed 223 defect structures with PBEsol, and then, with r²SCAN, each defect's best at each charge that it held. A relaxation stops, often at its first step in the second functional, once it is predicted to gain under 4 meV more in the first or 8 meV in the second, and that gain is counted. One that runs out of steps may have up to 50 meV left. The size correction (after Kumagai and Oba) uses a static permittivity of 10 to 38 by axis.", "A limit is the Fermi level at which the first of these native defects costs nothing, and says nothing of whether a dopant dissolves or is shallow.", "The remaining notes are on the crystal's structure and ground state.", "The gap in r²SCAN is typically 20 to 30% too narrow, by our tests."], "caution": "Some of these results are doubtful; see the notes after them.", "values": {"host_band_gap_eV": 3.33, "p_type_limit_above_valence_band_eV": 1.02, "n_type_limit_below_conduction_band_eV": 0.71, "growth_for_these_limits": "the best for each doping"}, "structure": {"cell": {"a": 5.598, "b": 12.87, "c": 7.363}, "sites": [["Ba", "4c", 0, 0.2796, 0.25], ["Te", "4a", 0, 0, 0], ["Te", "4c", 0, 0.5852, 0.25], ["O", "4c", 0, 0.7272, 0.25], ["O", "4c", 0, 0.953, 0.25], ["O", "16h", 0.2362, 0.1051, 0.0449]], "relaxed_in": "r²SCAN", "starting_structure": "a calculated one from the Materials Project"}, "ground_state": {"method": "r²SCAN", "program": "our DFT code", "energy_above_hull_meV_per_atom": 0, "magnetic_order": "none"}, "notes_on_the_results": {"notes": ["Aligned by the mean electrostatic potential, HSE06's valence-band top lies 0.57 eV below r²SCAN's, and its conduction-band bottom 0.30 eV above r²SCAN's, whose gap is 2.46 eV with the supercell's settings. These values leave out spin–orbit coupling, which hardly changes the ground state's gap. The chemical potentials are bounded by the crystal's competing phases, calculated in our DFT code with r²SCAN at 0 K, and by O₂ at 1000 K and 1 bar, with free energies from CODATA and the NIST-JANAF tables. Any lower form of its own formula is ignored.", "p-type limit: 1.02 eV, counted from the valence-band top into the gap. With the Fermi level there, the O vacancy (2+) costs nothing. This is in the growth that favours p-type doping most, with chemical potentials, counted from the elements at 0 K, of −6.06 eV for Ba, −1.23 eV for Te and −1.10 eV for O, in equilibrium with O₂ gas at 1000 K and 1 bar and solid BaTeO₄ from the Materials Project.", "In that growth, with the Fermi level at the valence-band top, the formation energies, in the order in which the donors would pin it, are −2.03 eV for the O vacancy (2+), −2.46 eV for the O vacancy (3+, spin 1/2), −2.81 eV for the O vacancy (4+), −2.75 eV for interstitial Te (6+), −2.61 eV for Te on O (6+), −2.15 eV for Te on O (5+, spin 1/2), −1.72 eV for interstitial Te (4+), −1.60 eV for Te on Ba (4+), −1.52 eV for Ba on O (4+), −0.34 eV for the O vacancy (+, spin 1/2), −0.98 eV for Te on Ba (3+, spin 1/2), −1.41 eV for interstitial Te (5+, spin 1/2), −0.75 eV for Te on O (4+), 0.14 eV for Te on O (3+, spin 1/2), 0.12 eV for Te on Ba (2+), 0.28 eV for Ba on O (3+, spin 1/2), 0.32 eV for interstitial Te (3+, spin 1/2), 0.50 eV for interstitial O (3+, spin 1/2), 1.68 eV for Ba on Te (5+, spin 3/2), 0.94 eV for Te on O (2+), 1.04 eV for interstitial Ba (2+), 2.64 eV for O on Ba (5+, spin 1/2), 2.17 eV for Ba on Te (4+, spin 1), 1.16 eV for interstitial Te (2+), 1.43 eV for interstitial O (2+), 3.07 eV for O on Ba (4+, spin 2), 1.67 eV for Ba on O (2+), 3.61 eV for O on Ba (3+, spin 3/2), 1.53 eV for interstitial O (+, spin 1/2), 3.60 eV for Ba on Te (2+, spin 1), 4.30 eV for O on Ba (2+) and 4.93 eV for O on Ba (+, spin 1/2). Where a defect costs more at a greater charge, by these energies it never takes that charge with the Fermi level in the gap. For interstitial O (4+), a lower form of Te on O (4+), O on Te (2+) and O on Te (3+) there is only a rough estimate from PBEsol, by which each would pin the Fermi level later. Around the O vacancy (2+), one O atom nearby moves 2.4 Å, into the empty site (so that the vacancy is then on that atom's site), and then has 2 Te at 2.02 Å.", "n-type limit: 0.71 eV, counted from the conduction-band bottom into the gap. With the Fermi level there, the O vacancy (2−) costs nothing. This is in the same growth.", "In that growth, with the Fermi level at the conduction-band bottom, the formation energies, in the order in which the acceptors would pin it, are −1.42 eV for the O vacancy (2−), −2.58 eV for the O vacancy (4−), −2.03 eV for interstitial O (4−), −1.44 eV for the O vacancy (3−, spin 1/2), −0.94 eV for interstitial O (2−), −1.28 eV for interstitial O (3−, spin 1/2), −0.64 eV for the Ba vacancy (2−), −1.79 eV for the Te vacancy (6−), −0.08 eV for Ba on Te (4−), 0.12 eV for the Te vacancy (3−, spin 1/2), 0.25 eV for the Te vacancy (4−), 0.47 eV for the Te vacancy (5−, spin 1/2), 1.05 eV for O on Te (6−), 0.73 eV for O on Te (3−, spin 1/2), 1.12 eV for O on Te (4−), 0.42 eV for interstitial O (−, spin 1/2), 1.62 eV for Ba on Te (3−, spin 1/2), 1.84 eV for Te on Ba (2−), 1.92 eV for the Te vacancy (2−), 4.31 eV for interstitial Te (4−), 2.17 eV for Ba on Te (2−), 2.92 eV for O on Te (2−), 3.08 eV for O on Ba (2−), 1.67 eV for the Ba vacancy (−, spin 1/2), 5.34 eV for interstitial Te (3−, spin 1/2), 3.67 eV for Te on O (2−), 2.39 eV for Te on Ba (−, spin 1/2), 2.84 eV for Ba on Te (−, spin 1/2), 6.22 eV for interstitial Te (2−), 3.29 eV for O on Ba (−, spin 1/2), 4.32 eV for O on Te (−, spin 1/2) and 4.90 eV for Te on O (−, spin 1/2). Where a defect costs more at a greater charge, by these energies it never takes that charge with the Fermi level in the gap. For a lower form of interstitial Te (4−), interstitial Te (−), Ba on O (2−), Ba on O (4−), Te on Ba (4−), a lower form of Te on O (2−), Te on O (4−), O on Ba (4−), a lower form of O on Te (6−) and O on Te (8−) there is only a rough estimate from PBEsol, by which each would pin the Fermi level later. Around the O vacancy (2−), one O atom nearby moves 1.5 Å, to lie between two empty sites, and then has 1 Te at 1.84 Å, while one other O atom moves 1.3 Å.", "HSE06 often falls short in a gap this wide. DD-RSH-CAM, a hybrid whose exact exchange follows the crystal's screening in r²SCAN, puts the band edges 4.5 eV apart, by our DFT code and without spin–orbit coupling. In oxides that is often 0.5 eV or more too wide. With its edges in place of HSE06's, the same defects would give a p-type limit of 1.73 eV and an n-type limit of 1.21 eV. In our tests on four oxides and nitrides, published n-type limits lay within about 0.2 eV of DD-RSH-CAM's, and three p-type ones between the two hybrids'.", "The Te vacancy (2+), the Te vacancy (+), Ba on Te (3+), Ba on Te (+), Te on O (8+), Te on O (7+), O on Te (4+) and the Te vacancy (−) are left out, since each doesn't hold that charge here, and takes electrons from the valence band or from distant atoms. The O vacancy (−), Ba on O (−) and O on Te (5−) are left out, since each doesn't hold that charge here, and gives electrons to the conduction band or to distant atoms. Whether a defect holds a charge was tested only in PBEsol or r²SCAN, so a state that is left out might be held with the Fermi level between r²SCAN's band edge and HSE06's. One of the runs for each of Ba on Te (4+, spin 1) and O on Ba (4−) gave no usable energy, so a cheaper form may have been missed. A hole or an electron in a wide orbital that is made of a band's own states is taken to move with that band's edge from r²SCAN to HSE06. The formation energies above include that change, which is 0.57 eV for the Te vacancy (5−, spin 1/2)."]}, "run_times": {"this_property": ["Our DFT code, r²SCAN single point (18 atoms, 45 k-points): 13 s on 4 vCPUs (AMD EPYC).", "Our DFT code, HSE06 single point with band energies (18 atoms, 45 k-points, bands at 2 k-points): 80 s on 16 vCPUs (AMD EPYC).", "Our DFT code, r²SCAN single point with band energies (18 atoms, 96 k-points, bands at 4 k-points): 17 s on 4 vCPUs (AMD EPYC).", "Our DFT code, r²SCAN DFPT Γ-point phonons, permittivity and Born charges with their ground state (18 atoms, 72 k-points, further k-points of its own for the field's response): 59 s on 16 vCPUs (AMD EPYC).", "pydefect, finite-size charge corrections, 293 runs: 2 to 4 s each on 4 vCPUs, summing to 11 min.", "Our DFT code, r²SCAN DFPT permittivity and Born charges with their ground state (18 atoms, 72 k-points, further k-points of its own for the field's response): 17 s on 16 vCPUs (AMD EPYC).", "Our DFT code, RPA@r²SCAN dielectric matrix at one q-point with its ground state (18 atoms, 4 k-points, 1,106 empty bands, 150 eV screening cutoff): 33 s on 16 vCPUs (AMD EPYC).", "Our DFT code, DD-RSH-CAM single point (18 atoms, 45 k-points): 64 s on 16 vCPUs (AMD EPYC).", "Our DFT code, DD-RSH-CAM's screened stand-in single point with band energies (18 atoms, 45 k-points, bands at 2 k-points): 2.4 min on 16 vCPUs (AMD EPYC).", "Its runs, timed or not, include those on the perfect crystal, and any on an element, but not those behind its hull of competing phases."]}}